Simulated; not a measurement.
{"formula": "NbRhIrPt", "space_group": "Pmmm", "property": "relaxed structure and formation energy", "method": {"name": "r²SCAN", "program": "dft", "known_error": "On alloys and other crystals with few anions or none in our tests, it missed measured formation enthalpies by 0.05 eV per atom and volumes by 1.5% on average. Its competing phases and elements may have used any of our builds. Put on one zero, their energies agreed within 0.13 meV per atom in nine of ten, but about one magnetic run in fifty ended in another state."}, "notes": ["A learned potential took the relaxation's first steps, and DFT finished it. No distortion of lower symmetry was looked for, except any that an order of spins or orbitals brings, so the crystal may be unstable against one.", "The values with spin–orbit coupling rest on a further run, with no atom moved. All the others leave it out.", "The hull is built from a list of measured and predicted phases of these elements, in the same method. Most of those were relaxed by a learned potential and then loosely by DFT, which in a few left the potential's cell as it was.", "In our tests the cohesive energies of 22 transition metals missed by 0.4 eV per atom on average, and a compound carries its elements' errors in proportion.", "The states at the Fermi level are averaged over about 0.1 eV.", "The formation energy is relative to bcc Nb, fcc Rh, fcc Ir and fcc Pt.", "Our list of phases has no other structure of this formula, so none was compared."], "structure": {"cell": {"a": 3.842, "b": 3.932, "c": 3.957}, "sites": [["Nb", "1a", 0, 0, 0], ["Rh", "1d", 0.5, 0, 0.5], ["Ir", "1f", 0.5, 0.5, 0], ["Pt", "1g", 0, 0.5, 0.5]], "relaxed_in": "r²SCAN", "before_relaxation": {"source": "a calculated one from the Alexandria database", "space_group": "Pmmm", "cell": {"a": 3.875, "b": 3.967, "c": 3.987}, "sites": [["Nb", "1a", 0, 0, 0], ["Rh", "1d", 0.5, 0, 0.5], ["Ir", "1f", 0.5, 0.5, 0], ["Pt", "1g", 0, 0.5, 0.5]]}}, "values": {"formation_energy_eV_per_atom": -0.644, "energy_above_hull_meV_per_atom": 30, "cohesive_energy_eV_per_atom": 6.81, "band_gap_eV": 0.0, "states_at_fermi_level_per_eV_per_atom": 0.64, "unenhanced_sommerfeld_coefficient_mJ_per_K2_per_mol_of_atoms": 1.51, "density_g_per_cm3": 16.2, "volume_Å3_per_atom": 14.94, "magnetic_order": "none", "formation_energy_with_spin_orbit_eV_per_atom": -0.639, "band_gap_with_spin_orbit_eV": 0.0, "states_at_fermi_level_with_spin_orbit_per_eV_per_atom": 0.65, "dimensions_of_bonding": 3, "is_polar": false, "nearest_neighbours_Å": {"Nb–Ir": 2.75, "Rh–Pt": 2.75}, "neighbours": {"Nb": "4 Ir at 2.75 Å, 4 Rh at 2.76 Å and 4 Pt at 2.79 Å [cuboctahedron]", "Rh": "4 Pt at 2.75 Å, 4 Nb at 2.76 Å and 4 Ir at 2.79 Å [cuboctahedron]", "Ir": "4 Nb at 2.75 Å, 4 Pt at 2.76 Å and 4 Rh at 2.79 Å [cuboctahedron]", "Pt": "4 Rh at 2.75 Å, 4 Ir at 2.76 Å and 4 Nb at 2.79 Å [cuboctahedron]"}, "shortest_distances_of_other_pairs_Å": {"Nb–Nb": 3.84, "Rh–Rh": 3.84, "Ir–Ir": 3.84, "Pt–Pt": 3.84}, "lowest_mixture_of_other_formulas": [{"formula": "NbRh2Pt", "space_group": "P4/mmm", "share_of_atoms": 0.5, "formation_energy_eV_per_atom": -0.649, "structure_is_from": "OQMD"}, {"formula": "NbIr3", "space_group": "P6_3/mmc", "share_of_atoms": 0.333, "formation_energy_eV_per_atom": -0.687, "structure_is_by_analogy": true}, {"formula": "NbPt3", "space_group": "P2_1/m", "share_of_atoms": 0.167, "formation_energy_eV_per_atom": -0.724, "structure_is_from": "the Materials Project"}], "energy_above_that_mixture_meV_per_atom": 30}, "notes_on_the_results": {"notes": ["The NbIr₃ in the mixture lies 9 meV per atom below a measured form, which is in space group Pm-3m (COD 1538111).", "No lower state came from starting with parallel or opposed spins."]}, "run_times": {"relaxation_and_ground_state": ["The learned potential PET-MAD, first guess at the structure, which DFT may not use (4 atoms): 13 s on 4 vCPUs (AMD EPYC).", "r²SCAN single point, 13 runs: from 6 s (4 atoms, 588 k-points, light settings) to 19 s (8 atoms, 320 k-points, spin-polarised, light settings) on 4 vCPUs (AMD EPYC), summing to 2.3 min.", "r²SCAN relaxation (4 atoms, 640 k-points, 4 steps): 13 s on 4 vCPUs (AMD EPYC).", "r²SCAN relaxation (4 atoms, 3,456 k-points, 4 steps): 13 s on 16 vCPUs (AMD EPYC).", "r²SCAN single point with band energies (4 atoms, 686 k-points, bands at 576 k-points): 13 s on 4 vCPUs (AMD EPYC).", "r²SCAN single point with density of states (4 atoms, 2,304 k-points): 18 s on 4 vCPUs (AMD EPYC).", "r²SCAN+SOC single point with density of states (4 atoms, 2,304 k-points): 25 s on 16 vCPUs (AMD EPYC).", "Together these used 23 vCPU-minutes."]}}